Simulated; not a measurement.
{"formula": "TlAgReCl6", "space_group": "P-31c", "property": "effective masses", "method": {"name": "r²SCAN+rVV10 without spin–orbit coupling or phonons, as the bare bands' conductivity masses, averaged over each edge's carriers at 300 K", "program": "The DFT code and BoltzTraP2 26.3.1"}, "notes": ["A carrier's mass is the harmonic mean over directions.", "The distance to the next band is the least at one k-point, among the states within 0.1 eV of the edge.", "The masses are averaged over magnetic domains.", "Spin–orbit coupling on its heavy atoms can change the masses markedly.", "The moments are held in their order, which a real crystal may have lost at 300 K. Another order, even of nearly the same energy, can halve or double a heavy mass.", "The remaining notes are on the crystal's structure and ground state.", "Without a U, the gap in r²SCAN+rVV10 of a compound with moments on an open d shell can be several times too narrow.", "With spin–orbit coupling a gap in r²SCAN+rVV10 is usually too narrow, so it needn't be nearer the real one than the gap without.", "The magnetic orders were compared without spin–orbit coupling, which is strong on Re, and can change which is lowest.", "r²SCAN+rVV10 can choose the wrong magnetic order, or give one to a crystal that really has none."], "caution": "Some of these results are doubtful; see the notes after them.", "values": {"electron_mass_mₑ": 4.7, "electron_masses_by_direction_mₑ": {"in the ab plane": 3.7, "along c": 9.3}, "electron_density_of_states_mass_mₑ": 5.8, "effective_density_of_conduction_states_at_300_K_per_cm3": 3.5e+20, "distance_to_the_next_conduction_band_of_its_spin_eV": 0.0, "hole_mass_mₑ": 3.4, "hole_masses_by_direction_mₑ": {"in the ab plane": 3.7, "along c": 3.0}, "hole_density_of_states_mass_mₑ": 3.9, "effective_density_of_valence_states_at_300_K_per_cm3": 1.9e+20, "distance_to_the_next_valence_band_of_its_spin_eV": 0.0}, "structure": {"cell": {"a": 6.792, "c": 12.683}, "sites": [["Tl", "2b", 0, 0, 0], ["Ag", "2c", "1/3", "2/3", 0.25], ["Re", "2d", "2/3", "1/3", 0.25], ["Cl", "12i", 0.0414, 0.3932, 0.6418]], "relaxed_in": "r²SCAN+rVV10", "starting_structure": "a calculated one from the Alexandria database"}, "ground_state": {"method": "r²SCAN+rVV10", "program": "dft", "energy_above_hull_meV_per_atom": 65, "magnetic_order": "antiferromagnetic"}, "notes_on_the_results": {"notes": ["The magnetic cell is twice as large as the crystal's primitive cell. That folds the bands, so the next band can be the same one, brought from another wavevector.", "The remaining notes are on the crystal's structure and ground state.", "The ground state's band edges weren't searched for again with spin–orbit coupling, so its gap with that may be too wide."], "on_the_method": {"known_error": "We have no test on magnets or on bands as narrow as its electrons' and holes', whose masses depend strongly on the functional, and whose real carriers often hop as small polarons."}}, "run_times": {"this_property": ["r²SCAN+rVV10 single point with band energies, 8 runs (36 atoms, 54 k-points, spin-polarised): from 48 s (bands at 1 k-point) to 8.6 min (bands at 150 k-points) on 16 vCPUs (Intel Xeon), summing to 33 min.", "BoltzTraP2, band interpolation and Boltzmann transport (36 atoms, 28 bands, 346 irreducible k-points): 5 s on 4 vCPUs (Intel Xeon).", "Together these used 8.9 vCPU-hours."]}}